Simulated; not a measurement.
{"formula": "Ni3Pt", "space_group": "Pm-3m", "property": "orbital make-up of the electronic states", "method": {"name": "r²SCAN, with Löwdin's projections of the states", "program": "our DFT code", "known_error": "In our tests on 61 crystals, our DFT code and VASP agreed within 0.05 eV on a centre and 1 point on a share nine times in ten, but another choice of orbitals often changes a share by 10 to 60% of itself, and typically moves a centre by 0.1 eV, or by 0.3 for an early metal's d and 0.7 for a metal's p."}, "notes": ["Our DFT code projects the states on free atoms' orbitals, made orthogonal by Löwdin's method, and our own script averages over energy, so counts and shares are approximate.", "A shell's centre is the mean energy of the middle 80% of its filled states, over all its element's atoms, and its marks are the means around their 10% and 90% points. Its count includes its share of the bonds, so a formally empty shell has one too.", "Energies are from the Fermi level, and states are counted down to −12 eV. A shell may have gaps between its marks, so its centre is a mean and needn't be a level. Weight in a distant band can pull a mark far out, and the centre too.", "Densities of states are of both spins, and are converged to about 5%, except beside narrow peaks and in dips. Those at the Fermi level are averaged over about 0.1 eV, so beside a steep edge they take in its tail.", "The rest of the states lies in shells that aren't named, such as most elements' outer s, or in no orbital, as between the atoms. Most metals' empty p shells aren't projected on, so their neighbours' counts and shares take in part of that weight.", "These states are calculated without spin–orbit coupling, which would split Pt 5d.", "The remaining notes are on the crystal's structure and ground state.", "r²SCAN can give a metal moments that are too large, or that the real one lacks, and can choose the wrong order."], "structure": {"cell": {"a": 3.623}, "sites": [["Ni", "3c", 0, 0.5, 0.5], ["Pt", "1a", 0, 0, 0]], "relaxed_in": "r²SCAN", "starting_structure": "a calculated one from the Materials Project"}, "values": {"filled_shells": {"Ni 3d": {"electrons_per_atom": 8.8, "centre_eV": -2.23, "lower_mark_eV": -4.5, "upper_mark_eV": -0.7}, "Pt 5d": {"electrons_per_atom": 9.1, "centre_eV": -3.99, "lower_mark_eV": -5.9, "upper_mark_eV": -1.1}}, "states_at_the_fermi_level_per_eV_per_atom": 1.29, "mean_states_per_eV_per_atom_in_ranges_from_the_fermi_level": {"−1.5 to 0 eV": 1.67, "−0.3 to 0 eV": 1.07, "0 to 0.3 eV": 1.3, "0 to 1.5 eV": 0.66}, "shares_at_the_fermi_level_percent": {"Ni 3d": 83, "Pt 5d": 9, "the rest": 7}, "states_at_the_fermi_level_per_eV_per_atom_of_its_element": {"Ni 3d": 1.43, "Pt 5d": 0.48}}, "ground_state": {"method": "r²SCAN", "program": "our DFT code", "energy_above_hull_meV_per_atom": 0, "magnetic_order": "ferromagnetic"}, "notes_on_the_results": {"notes": ["Within 1.5 eV of the Fermi level the density of states, per eV and atom and averaged over about 0.1 eV, is highest (2.67) at −1.30 eV. Within 1.5 eV of the Fermi level it is lowest (0.23) at the upper end of that range."]}, "run_times": {"this_property": ["Our DFT code, r²SCAN single point with density of states (4 atoms, 10×10×10 k-mesh, 18×18×18 k-mesh for the density of states, spin-polarised): 47 s on 4 vCPUs (Intel Xeon)."]}}